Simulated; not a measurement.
{"formula": "CsIF6", "space_group": "R-3", "property": "band gap", "method": {"name": "HSE06, without phonons or spin–orbit coupling, but for the values that name the coupling", "program": "dft"}, "notes": ["The change that spin–orbit coupling makes to the gap is from HSE06 made self-consistent with it.", "Coordinates of k are in the reciprocal axes of the conventional cell."], "structure": {"cell": {"a": 7.993, "c": 8.201}, "sites": [["Cs", "3a", 0, 0, 0], ["I", "3b", 0, 0, 0.5], ["F", "18f", 0.0512, 0.2216, 0.645]], "relaxed_in": "r²SCAN", "starting_structure": "a calculated one from the Alexandria database"}, "values": {"band_gap_eV": 5.29, "gap_type": "direct", "valence_top_at": "zone-boundary point k = (0.5, 0, 0.5)", "conduction_bottom_at": "zone-boundary point k = (0.5, 0, 0.5)", "least_direct_gap_eV": 5.29, "band_gap_with_spin_orbit_eV": 4.84, "least_direct_gap_with_spin_orbit_eV": 4.84}, "ground_state": {"method": "r²SCAN", "program": "dft", "energy_above_hull_meV_per_atom": 13, "band_gap_eV": 4.41, "band_gap_with_spin_orbit_eV": 3.99, "magnetic_order": "none"}, "notes_on_the_results": {"on_the_method": {"known_error": "In our tests on ten ionic halides to which it gave 4 to 6 eV, HSE06 was 1.1 to 2.6 eV narrower than the measured band gap."}}, "run_times": {"this_property": ["HSE06 single point with band energies, 2 runs (8 atoms): 10 s (3×3×3 k-mesh, bands at 1 k-point) and 17 s (54 k-points, bands at 3 k-points) on 16 vCPUs (Intel Xeon).", "HSE06+SOC single point with band energies (8 atoms, 3×3×3 k-mesh, bands at 1 k-point): 37 s on 16 vCPUs (Intel Xeon).", "Together these used 17 vCPU-minutes."]}}